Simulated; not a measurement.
{"formula": "Sc2Se3", "space_group": "C2/c", "property": "surface energy and band edges", "of": {"face": "(1 0 -1)", "termination": "Sc2Se3, with Sc2Se3 at 2.74 Å beneath it as cut"}, "method": {"name": "r²SCAN on a slab, with HSE06 for the band edges that are marked so", "program": "dft", "known_error": "In our tests on ten faces, ionisation energies were on average 0.4 eV off in HSE06 and 0.8 in r²SCAN, and up to 1.1 and 1.7 too low (MgO), and seven faces' affinities 0.3 and 0.4 eV off on average, and up to 0.9 and 1.2; the surface energy is untested."}, "notes": ["The band edges are the crystal's own, and leave out the face's states in the gap.", "The cut breaks 9.0 Sc–Se (2.66 to 2.74 Å) bonds per nm², for the two new faces together.", "The slab is bare and stoichiometric. A learned potential (PET-OMat) chose its cut and starting positions, from which r²SCAN relaxed it, with its middle held. A reconstruction may have been missed."], "caution": "The crystal's structure or ground state is in some doubt; see the notes after the results.", "values": {"surface_energy_J_per_m2": 0.48, "ionisation_energy_eV": 5.49, "electron_affinity_eV": 4.56, "ionisation_energy_hse06_eV": 5.71, "electron_affinity_hse06_eV": 4.33, "gap_at_face_eV": 0.82, "filled_surface_states_above_valence_top_eV": 0.11, "tensile_surface_stress_averaged_over_directions_N_per_m": 1.4, "outer_atoms_move_out_from_slab_middle_A": {"Se": {"least": -0.04, "greatest": 0.55}, "Sc": -0.11}}, "structure": {"cell": {"a": 6.744, "b": 11.489, "c": 6.634, "beta": 109.78}, "sites": [["Sc", "4e", 0, 0.2464, 0.25], ["Sc", "4e", 0, 0.5876, 0.25], ["Se", "4c", 0.25, 0.25, 0], ["Se", "8f", 0.2371, 0.4135, 0.5006]], "relaxed_in": "r²SCAN", "starting_structure": "a calculated one from the Alexandria database", "slab": {"atoms": 60, "thickness_A": 16.4, "surface_cell": {"a": 7.7, "b": 11.49, "gamma": 90.0}}}, "ground_state": {"method": "r²SCAN", "program": "dft", "energy_above_hull_meV_per_atom": 35, "magnetic_order": "none"}, "notes_on_the_results": {"notes": ["The remaining notes are on the crystal's structure and ground state.", "The crystal lies 35 meV per atom above another structure of this formula, one from the Materials Project in space group Fddd.", "At its size, the gap in r²SCAN is typically 20 to 40% too narrow, by our tests, and can be under half the real one."]}, "run_times": {"this_property": ["The learned potential PET-OMat, first guess at the structure, which DFT may not use (10 atoms): 8 s on 4 vCPUs (Intel Xeon).", "The learned potential PET-OMat, screening and relaxations of candidate slabs, 3 runs (at most 128 atoms): from 45 s (1 face) to 5.7 min (17 faces) on 16 vCPUs, summing to 7.2 min.", "r²SCAN relaxation in a fixed cell, 6 runs (cell with vacuum): from 18 s (40 atoms, 6 k-points, 4 steps) to 54 s (60 atoms, 9 k-points, 5 steps) on 16 vCPUs, summing to 3.6 min.", "r²SCAN single point, 9 runs: from 8 s (40 atoms, 4 k-points, cell with vacuum) to 36 s (60 atoms, 12 k-points, cell with vacuum) on 16 vCPUs, summing to 2.7 min.", "r²SCAN single point, 3 runs: from 32 s (10 atoms, 150 k-points) to 77 s (30 atoms, 9 k-points, cell with vacuum) on 4 vCPUs (Intel Xeon), summing to 2.6 min.", "r²SCAN single point with band energies, 3 runs (cell with vacuum): from 54 s (40 atoms, 25 k-points, bands at 20 k-points) to 78 s (60 atoms, 12 k-points, bands at 17 k-points) on 16 vCPUs, summing to 3.1 min.", "r²SCAN single point with band energies, 2 runs (10 atoms, bands at 1 k-point): 8 s (4×4×4 k-mesh) and 10 s (100 k-points) on 4 vCPUs (Intel Xeon).", "HSE06 single point with band energies (10 atoms, 4×4×4 k-mesh, bands at 2 k-points): 37 s on 16 vCPUs (AMD EPYC).", "HSE06 single point, 3 runs (cell with vacuum): from 47 s (30 atoms, 9 k-points) to 83 s (40 atoms, 6 k-points) on 16 vCPUs (AMD EPYC), summing to 3.4 min.", "Together these used 5.7 vCPU-hours.", "These runs were for 3 cuts of its faces together."]}}